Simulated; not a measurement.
{"formula": "Bi2Ir2O7", "space_group": "Fd-3m", "property": "a calculation that gave no result", "of": {"calculation": "a core-hole calculation", "settings": {"element": "Ir", "functional": "hse06"}}, "method": {"name": "a core-hole calculation in HSE06, for the crystal as relaxed in r²SCAN", "program": "dft"}, "structure": {"origin_choice": 2, "cell": {"a": 10.333}, "sites": [["Bi", "16c", 0, 0, 0], ["Ir", "16d", 0.5, 0.5, 0.5], ["O", "8a", 0.125, 0.125, 0.125], ["O", "48f", 0.4191, 0.125, 0.125]], "relaxed_in": "r²SCAN", "starting_structure": "a calculated one from the Materials Project"}, "ground_state": {"method": "r²SCAN", "program": "dft", "energy_above_hull_meV_per_atom": 0, "magnetic_order": "none"}, "notes_on_the_results": {"notes": ["The DFT code gave no binding energy, since with the hole the supercell's moments or occupations changed by more than it allows for a hole."]}, "run_times": {"this_calculation": ["HSE06 single point (22 atoms, 108 k-points): 1.7 min on 16 vCPUs (AMD EPYC).", "HSE06 ΔSCF core-level binding energy from a ground state and a spin-polarised core-hole run, with its final state rejected (88 atoms, 3×3×3 k-mesh): 95 min on 32 vCPUs (Intel Xeon).", "Together these used 51 vCPU-hours."]}}